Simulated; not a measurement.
{"material": "amorphous Sb₁₆Sn₉Se₇₅", "nominal_atomic_percent": {"Sb": 16.0, "Se": 75.0, "Sn": 9.0}, "how_its_cells_were_made": "A learned potential (a NEP) cooled 6 melts of about 100 atoms (starting temperature 1200 K) at 0.7 K/ps, under 0.3 GPa, and another, PET-MAD, annealed them. VASP, in r²SCAN+rVV10 without spin, then relaxed each glass's atoms and volume at 0 K. The melts were cooled under a load, which was chosen to bring six trial glasses near their measured densities. So fast a quench leaves more disorder than a real glass has, and the composition may really crystallise or unmix.", "cell": "Number 2 of 6. One cell's values scatter about the glass's.", "atoms_in_the_cell": {"Sb": 16, "Se": 75, "Sn": 9}, "structure": {"method": "A learned potential's quench, last relaxed in r²SCAN+rVV10 by our DFT code.", "cubic_cell_side_angstrom": 14.492, "positions_angstrom": {"Sb": [[7.33, 0.38, 11.35], [13.78, 8.1, 14.06], [5.87, 10.67, 7.52], [4.54, 14.4, 8.36], [1.59, 13.11, 6.11], [5.81, 6.58, 9.59], [12.28, 0.63, 6.68], [4.7, 3.84, 12.48], [7.14, 2.61, 0.29], [8.16, 9.74, 4.6], [4.04, 4.41, 6.35], [2.95, 4.79, 3.01], [8.89, 3.81, 8.81], [9.79, 1.39, 3.39], [11.86, 12.74, 12.07], [0.72, 11.49, 2.93]], "Se": [[5.18, 13.16, 6.1], [0.84, 5.0, 0.26], [13.64, 9.36, 2.74], [5.41, 3.6, 9.7], [10.51, 6.19, 9.66], [7.07, 7.96, 2.43], [14.03, 11.56, 6.38], [1.97, 2.1, 10.51], [0.17, 0.75, 0.87], [13.53, 11.24, 0.03], [10.13, 10.77, 0.59], [0.15, 2.27, 4.24], [7.16, 1.28, 3.96], [12.07, 3.63, 6.05], [13.49, 8.25, 4.79], [13.98, 6.41, 7.71], [8.02, 7.8, 12.88], [13.65, 1.65, 13.46], [5.35, 4.51, 0.44], [3.74, 6.4, 12.18], [14.02, 5.34, 2.19], [9.65, 0.38, 0.97], [5.38, 1.12, 13.0], [10.92, 7.24, 1.67], [1.91, 3.99, 8.98], [2.75, 12.51, 12.06], [12.44, 3.48, 10.45], [3.83, 10.69, 11.06], [12.23, 12.63, 7.5], [5.16, 9.38, 1.85], [6.04, 0.89, 1.92], [7.22, 1.92, 7.85], [2.43, 0.33, 0.09], [7.98, 12.86, 12.92], [10.9, 2.02, 9.45], [11.77, 8.79, 12.57], [13.53, 11.54, 10.49], [10.15, 4.36, 13.07], [1.29, 8.75, 12.5], [5.29, 4.75, 4.12], [7.0, 9.08, 9.62], [10.87, 9.81, 9.13], [2.49, 7.35, 3.05], [2.34, 10.91, 4.9], [8.95, 0.7, 6.74], [9.98, 4.54, 6.49], [2.1, 2.99, 12.6], [3.68, 7.42, 8.28], [5.89, 8.99, 5.53], [10.23, 13.11, 4.22], [3.49, 1.81, 6.03], [14.49, 1.36, 7.76], [9.52, 11.13, 10.54], [1.76, 5.11, 5.34], [2.57, 12.67, 8.48], [2.69, 11.08, 1.17], [14.33, 7.32, 9.84], [5.25, 10.07, 12.87], [7.35, 6.03, 7.49], [8.54, 3.86, 2.43], [5.96, 13.07, 10.08], [11.73, 9.37, 5.89], [2.43, 1.67, 3.95], [5.94, 12.06, 13.83], [3.56, 7.9, 1.02], [13.83, 14.47, 11.81], [7.19, 4.1, 11.26], [3.2, 13.33, 1.71], [6.78, 12.02, 3.08], [10.16, 13.39, 10.09], [8.35, 11.31, 6.91], [9.89, 7.85, 5.78], [13.36, 0.3, 4.21], [12.48, 3.56, 2.07], [13.91, 5.64, 13.0]], "Sn": [[0.58, 11.2, 12.53], [10.27, 6.77, 12.16], [7.69, 13.38, 5.3], [9.04, 12.58, 1.99], [10.48, 4.81, 1.07], [13.7, 3.84, 8.19], [8.9, 8.5, 0.68], [9.06, 8.0, 8.39], [2.22, 6.42, 10.15]]}}, "density": {"method": "The volume that VASP's r²SCAN+rVV10 gave after the learned potential's quench.", "known_error": "It was about 4% under the measured density in 32 chalcogenide glasses and films.", "g_per_cm3": 4.88}, "thermal_conductivity": {"method": "Calculated by the harmonic theory of Allen and Feldman, in r²SCAN+rVV10 without spin, by our plane-wave PAW DFT code. That relaxed the cell's atoms again at its volume, to 0.003 eV/Å, and found its force constants by perturbation theory, at 300 eV and Γ. They were interpolated to 4×4×4 wavevectors. The long-ranged forces of the Born charges are left out in this cell, where the filled and empty levels at that k-point, which may be a defect's, lie within 0.5 eV, and the levels there are smeared by 0.05 eV. A mode's diffusivity sums its couplings to the others by the heat flux, and we gave that sum's delta function a Gaussian's standard deviation of 0.34 meV, which is four spacings of the lower half of the modes. The modes have Bose–Einstein statistics, and the structure is frozen at every temperature. Anharmonicity, the long free paths of sound waves, any electrons' heat and a film's interfaces are left out.", "known_error": "It usually reads low, and it failed its check on changes. For about 35 chalcogenide glasses and films at room temperature, it gave a median of about 0.75 of the measured value, and 0.6 to 1.15 for eight in ten. Most bulk selenides read about 0.7, as did Ge₂Sb₂Te₅, the best-measured film, while one laboratory's films and two Te-rich glasses mostly read high. It followed the changes among bulk Ge–Ga–Se glasses, but among like tellurides it did worse than assuming none. Other temperatures are unchecked, and many such glasses soften or crystallise below 600 K.", "at_300_k_w_per_m_k": 0.142, "along_x_y_and_z_at_300_k_w_per_m_k": [0.137, 0.148, 0.141], "by_temperature_w_per_m_k": {"100 K": 0.131, "150 K": 0.138, "200 K": 0.14, "250 K": 0.141, "300 K": 0.142, "400 K": 0.143, "500 K": 0.143, "600 K": 0.143}}, "run_times": ["r²SCAN+rVV10 relaxation, perturbation theory and Allen–Feldman sums in our DFT code (100 atoms): 1,083 s on 16 vCPUs (AMD EPYC)."]}